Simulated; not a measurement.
{"formula": "CuSi2P3", "space_group": "Imm2", "property": "surface energy and work function", "of": {"face": "(1 0 0)", "termination": "CuSi2P3, with CuSi2P3 at 1.84 Å beneath it as cut"}, "method": {"name": "r²SCAN on a slab", "program": "dft", "known_error": "In our r²SCAN tests, work functions were 0.2 eV too low on average and up to 0.7 (37 faces of 16 crystals), and five elements' mean surface energies within 21% of measurement; compounds' are untested."}, "notes": ["The surface stress is rough: in our test on one face of a metal, it went from 0.8 to 1.9 N/m with the mesh and the thickness.", "The cut breaks 6.9 Si–P (2.29 Å) and 3.4 Cu–P (2.26 Å) bonds per nm², for the two new faces together.", "The slab is bare and stoichiometric. A learned potential (PET-OMat) chose its cut and starting positions, from which r²SCAN relaxed it. A reconstruction may have been missed, and no other thickness was tried."], "caution": "The crystal's structure or ground state is in some doubt; see the notes after the results.", "structure": {"cell": {"a": 3.682, "b": 11.032, "c": 5.273}, "sites": [["Cu", "2a", 0, 0, 0], ["Si", "4d", 0, 0.3367, 0.0096], ["P", "2b", 0, 0.5, 0.2522], ["P", "4d", 0, 0.1664, 0.2505]], "relaxed_in": "r²SCAN", "starting_structure": "a calculated one from the Alexandria database", "slab": {"atoms": 36, "thickness_A": 11.0, "surface_cell": {"a": 5.27, "b": 11.03, "gamma": 90.0}}}, "values": {"surface_energy_J_per_m2": 0.9, "work_function_eV": 5.29, "tensile_surface_stress_averaged_over_directions_N_per_m": 1.6, "outer_atoms_move_out_from_slab_middle_A": {"Cu": -0.45, "Si": -0.56, "P": {"least": 0.11, "greatest": 0.59}}}, "ground_state": {"method": "r²SCAN", "program": "dft", "energy_above_hull_meV_per_atom": 5, "magnetic_order": "none"}, "notes_on_the_results": {"notes": ["The remaining notes are on the crystal's structure and ground state.", "The crystal lies 5 meV per atom above another structure of this formula, one from Alexandria in space group Cc.", "The ground state's bands, in r²SCAN, touch or overlap only slightly, and that functional can close a real gap."]}, "run_times": {"this_property": ["The learned potential PET-OMat, first guess at the structure, which DFT may not use (6 atoms): 9 s on 4 vCPUs (Intel Xeon).", "The learned potential PET-OMat, screening and relaxations of candidate slabs, 3 runs (at most 112 atoms): from 56 s (1 face) to 2.7 min (14 faces) on 16 vCPUs, summing to 4.8 min.", "r²SCAN relaxation in a fixed cell, 3 runs (cell with vacuum): from 18 s (18 atoms, 70 k-points, 5 steps) to 78 s (36 atoms, 30 k-points, 8 steps) on 16 vCPUs (AMD EPYC), summing to 2.6 min.", "r²SCAN single point, 6 runs: from 22 s (18 atoms, 165 k-points, cell with vacuum) to 69 s (36 atoms, 72 k-points, cell with vacuum) on 16 vCPUs (AMD EPYC), summing to 3.5 min.", "Together these used 2.9 vCPU-hours.", "These runs were for 3 cuts of its faces together."]}}